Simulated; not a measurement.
{"formula": "Cs2O2", "space_group": "Immm", "property": "point defect", "of": {"defect": "O vacancy"}, "method": {"name": "r²SCAN+rVV10 supercell at one k-point, searched from several starting structures in PBEsol, corrected for its size, and set against HSE06's band edges", "program": "VASP 6.6.1, with our DFT code for the band edges and the permittivity, and pydefect 0.10.1 for the correction", "known_error": "Seven anion vacancies' levels were 0.6 eV from measured ones on average; formation energies were 0.5 eV off for Schottky and Frenkel pairs, nearly all in halides, and a like calculation of neutral oxygen vacancies was 0.8 eV off."}, "notes": ["Charges from +2 to −2 were calculated, in a supercell of 48 atoms whose images lie 9.8 Å apart. There, at one mean-value k-point, away from Γ, VASP relaxed eight defect structures with PBEsol, and then, with r²SCAN+rVV10, the best at each charge that the defect held. A relaxation stops, often at its first step in the second functional, once it is predicted to gain under 4 meV more in the first or 8 meV in the second, and that gain is counted. One that runs out of steps may have up to 50 meV left. The size correction (after Kumagai and Oba) uses a static permittivity of 6.7 to 7.4 by axis.", "O₂ is taken as no richer than at 1000 K and 1 bar, and all else is at 0 K.", "The remaining notes are on the crystal's structure and ground state.", "The gap in r²SCAN+rVV10 is typically 20 to 30% too narrow, by our tests."], "caution": "Some of these results are doubtful; see the notes after them.", "structure": {"cell": {"a": 4.258, "b": 6.384, "c": 7.483}, "sites": [["Cs", "4i", 0, 0, 0.2517], ["O", "4g", 0, 0.383, 0]], "relaxed_in": "r²SCAN+rVV10", "starting_structure": "a measured one from the Crystallography Open Database"}, "values": {"host_band_gap_eV": 3.22, "stable_charges": [0, -1], "transition_levels": [{"charges": "0/-1", "above_valence_band_eV": 3.19, "below_conduction_band_eV": 0.04}], "formation_energy_with_fermi_level_at_valence_band_top_eV": {"0": 0.2, "-1": 3.39}, "formation_energy_with_fermi_level_in_mid_gap_eV": 0.2, "growth_for_these_energies": {"favours_the_defect": "most", "chemical_potentials_from_elements_at_0_K_eV": {"O": -1.31}, "in_equilibrium_with": ["solid Cs₂O from the Materials Project"]}, "opposite_growth": {"chemical_potentials_from_elements_at_0_K_eV": {"O": -1.1}, "in_equilibrium_with": ["O₂ gas at 1000 K and 1 bar"], "adds_to_formation_energy_eV": 0.21}, "unpaired_electrons": {"0": 0, "-1": 1}}, "ground_state": {"method": "r²SCAN+rVV10", "program": "our DFT code", "energy_above_hull_meV_per_atom": 0, "magnetic_order": "none"}, "notes_on_the_results": {"notes": ["Aligned by the mean electrostatic potential, HSE06's valence-band top lies 0.76 eV below r²SCAN+rVV10's, and its conduction-band bottom 0.39 eV above r²SCAN+rVV10's, whose gap is 2.08 eV with the supercell's settings. Unless it is said below, a deep level stays put while those edges move, so its depth changes by that edge's shift.", "At a charge of 0, its nearest O (at first 1.49 Å away) moves about 0.2 Å inwards. At a charge of −1, with one unpaired electron and 35% of the atoms' spin on two Cs, its nearest O (at first 1.49 Å away) moves about 0.3 Å outwards.", "These numbers aren't settled, and are only for information. With the Fermi level at the valence-band top, the formation energy came out at 8.07 eV at a charge of −2.", "The level (0/−1) lies inside r²SCAN's own conduction band, and would leave the gap if it moved with that edge to HSE06's. The level (0/−1) lies so near the conduction-band bottom that the charge −1 may not be stable. By this method, the last electron at a charge of −1 is bound hardly more deeply, if at all, than one that traps itself in the perfect crystal, which gains perhaps 1.21 eV with its self-interaction avoided. So it may belong or pass to the host, and that charge may not be stable. HSE06 often makes so wide a gap too narrow, by a few tenths of an eV or, in the widest, by over 2 eV, so levels may lie further from one edge or both than is given, and one just inside the true gap may be missed. The edges' error also passes into the formation energies of charged states, and of those with a shallow or localised carrier."]}, "run_times": {"this_property": ["Our DFT code, r²SCAN single point, 2 runs (4 atoms): 4 s (96 k-points) and 6 s (360 k-points) on 4 vCPUs (AMD EPYC).", "Our DFT code, r²SCAN single point with band energies, 3 runs (4 atoms, 96 k-points): from 4 s (bands at 15 k-points) to 7 s (bands at 126 k-points) on 4 vCPUs (AMD EPYC), summing to 15 s.", "Our DFT code, HSE06 single point with band energies (4 atoms, 108 k-points, bands at 2 k-points): 27 s on 16 vCPUs (Intel Xeon).", "Our DFT code, r²SCAN single point with band energies (4 atoms, 192 k-points, bands at 4 k-points): 3 s on 4 vCPUs (AMD EPYC 9R45).", "Our DFT code, r²SCAN DFPT Γ-point phonons, permittivity and Born charges with their ground state (4 atoms, 160 k-points, further k-points of its own for the field's response): 28 s on 4 vCPUs (Intel Xeon 6975P-C).", "pydefect, finite-size charge corrections, 9 runs: 2 to 3 s each on 4 vCPUs (AMD EPYC), summing to 24 s.", "Its runs, timed or not, include those on the perfect crystal, and any on an element, but not those behind its hull of competing phases."]}}